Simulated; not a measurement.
{"what": "The passage of one Zr atom through graphene with a four-atom hole (one C and its three neighbours) whose 6 rim atoms each carry one H.", "series": ["Metals through graphene with a four-atom hole (one C and its three neighbours) whose 6 rim atoms each carry one H (the metal changes)", "Zr through openings in graphene (the opening changes)"], "method": "Plane-wave PAW DFT in our DFT code, with a smooth cutoff about 510 eV, Gaussian smearing of 0.05 eV, a dipole correction and a search for lower electronic states at each minimum and top. Structures, and every value that names no other method, are from r²SCAN+rVV10 on a shifted 2×2 k-mesh, at its own lattice constant. The values of HSE06+rVV10, rev-vdW-DF2, RPBE are single points at those structures, and not their own minima or saddles. HSE06's rVV10 has our DFT code's own fitted damping. RPBE has no dispersion. Each value under energies includes the change that r²SCAN+rVV10 gave on a shifted 4×4 k-mesh. The periodic cell is neutral, with one guest, and the sheet free-standing, with no substrate, metal film or field. Energies are static, with no zero-point or thermal terms, and with collinear spin and no spin–orbit coupling.", "search": "The learned potential PET-MAD-S 1.6 proposed the structures: it dropped the atom on up to ten spots of each face (or of one, where they're alike) and put it at 16 random places in the sheet, all within 3.0 Å of the defect's middle, and relaxed 1 way through, of which 1 had its minima relaxed in DFT. The minima and tops given here were then relaxed in r²SCAN+rVV10, with every atom free and the cell fixed, the tops by a climbing elastic band. The atom was also dropped into the widest channel, and straight over the potential's best landing, in r²SCAN+rVV10 itself. The path is the lowest over all those hops, which may be joined through copies by symmetry. Hops that looked far lower than the highest weren't climbed. No path was tried on which the atom stays behind in place of one of the sheet's, so a lower route may exist. The landings and the path were chosen on the coarser k-mesh. In choosing the deepest minimum, one more within 0.15 eV of the lowest was also compared on the finer one.", "lab_check": "The barriers are unchecked, as we found no measured one for a metal's passage through a known opening. Against related measurements, mostly on supported sheets or bulk crystals, r²SCAN+rVV10 missed two of our marks. Taking a top under the free atom's energy plus 0.3 eV as passable, it gave 4 of 5 reported outcomes (3 of them inferred with DFT's help), but not the only one that was blocked, Au at bilayer silica. For K on graphene it gave a binding 46% (0.46 eV) stronger, and a height just over 7% lower, than those on graphite, against marks of 25% and 7%. It met our marks on 6 bond lengths in graphene's holes (1.2% off on average; 4 are EXAFS fits of N-doped carbon powders) and on adatoms' sites and magnetism (5 of 6 right, but not Co's site).", "known_errors": "The search can miss a lower path or minimum. A second one, with other random starts and twice the effort, moved 5 of 58 random cases' barriers by over 0.1 eV: one down by 0.4 eV (53%), and four up by 8 to 14%. Another learned potential led DFT to a barrier over 0.1 eV lower in 2 of 27 (by 4 to 5%), and to such a deeper minimum in 1 of 28 (by 7% of its binding). Cells about twice as large moved 10 barriers by 0.05 eV on average (1.5% of their mean, but 45% of the smallest), and their binding energies by up to 7%, though the cases that depend most on the k-mesh weren't among them. In 4 cases VASP, on the same structures, differed by up to 0.02 eV in the barrier (at most 8%) and up to 0.13 eV in the binding energy (29% of that one).", "definitions": "A minimum counts if the guest has pulled none of the sheet's atoms from its place and lies within 3.8 Å of the defect's axis, or else only where no other was found. A landing is the lowest such one that an atom dropped from that side relaxed into, which can lie within the sheet, or at which the proposed paths stopped at over 0.5 Å from the middle on that side, if the way from there has the same top. A barrier is the path's top over that landing, so it leaves out the energy to get away again afterwards. The binding energy is the free atom's and the empty sheet's, less that of the deepest minimum that counts, which needn't lie on the path. A height is over the sheet's middle plane, as that lies about the atom. The solid metal is hcp Zr.", "empty_sheet": {"cell": "C68H6", "unstrained_lattice_constant_A": 2.455, "faces_are_alike": true, "widest_straight_channel_radius_to_the_nuclei_A": 1.66, "buckling_A": 1.85, "cell_moment_muB": {"r²SCAN+rVV10": 2.0, "HSE06+rVV10": 2.0, "rev-vdW-DF2": 2.0, "RPBE": 2.0}, "work_function_of_the_upper_face_eV": 4.23, "about": "This is the lowest form that was found from starts near the plain cut. One whose atoms have hopped to other sites could be lower.", "largest_move_as_the_opening_relaxed_A": 1.59}, "free_atom_moment_muB": {"r²SCAN+rVV10": 4.0, "HSE06+rVV10": 4.0, "rev-vdW-DF2": 2.0, "RPBE": 2.0}, "outcome": "In r²SCAN+rVV10 the cell's moment is 2 μB at the upper landing and 0 at the top, so the barrier assumes that the spin changes freely on the way. In r²SCAN+rVV10 the opening holds the atom 1.8 eV more tightly than the perfect sheet does, so getting away costs more than passing.", "energies": {"barrier_from_above_eV": {"r²SCAN+rVV10": 0.16, "HSE06+rVV10": 0.14, "rev-vdW-DF2": 0.06, "RPBE": 0.3}, "binding_energy_eV": {"r²SCAN+rVV10": 3.63, "HSE06+rVV10": 3.81, "rev-vdW-DF2": 4.13, "RPBE": 3.18}, "top_over_the_free_atom_eV": {"r²SCAN+rVV10": -3.33, "HSE06+rVV10": -3.55, "rev-vdW-DF2": -3.77, "RPBE": -2.69}, "top_over_the_deepest_minimum_eV": {"r²SCAN+rVV10": 0.3, "HSE06+rVV10": 0.26, "rev-vdW-DF2": 0.35, "RPBE": 0.49}, "deepest_minimum_over_the_solid_metal_eV": {"r²SCAN+rVV10": 2.33}, "top_over_the_solid_metal_eV": {"r²SCAN+rVV10": 2.62}, "deepest_minimum_over_an_adatom_on_the_perfect_sheet_eV": {"r²SCAN+rVV10": -1.77, "HSE06+rVV10": -1.8, "rev-vdW-DF2": -1.97, "RPBE": -1.79}, "top_over_an_adatom_on_the_perfect_sheet_eV": {"r²SCAN+rVV10": -1.47, "HSE06+rVV10": -1.54, "rev-vdW-DF2": -1.62, "RPBE": -1.31}}, "agreement": {"barrier_from_above": "The 4 functionals span 0.24 eV (150% of r²SCAN+rVV10's value), and agree on the sign.", "binding_energy": "The 4 functionals span 0.95 eV (26% of r²SCAN+rVV10's value), and agree on the sign.", "top_over_the_free_atom": "The 4 functionals span 1.08 eV (32% of r²SCAN+rVV10's value), and agree on the sign."}, "landing_from_above": {"height_A": 0.41, "nearest_neighbours_A": {"H": [2.23], "C": [2.32, 2.37, 2.41, 2.6]}, "guest_hirshfeld_moment_muB": 1.5, "guest_bader_charge_e": 1.36, "largest_move_of_a_sheet_atom_A": 2.24, "cell_moment_muB": {"r²SCAN+rVV10": 2.0, "HSE06+rVV10": 2.0, "rev-vdW-DF2": 2.0, "RPBE": 2.0}, "work_function_of_the_upper_face_eV": 3.93}, "deepest_minimum": {"height_A": -0.07, "nearest_neighbours_A": {"H": [2.12, 2.17], "C": [2.24, 2.33, 2.45, 2.66]}, "guest_hirshfeld_moment_muB": 0.14, "guest_bader_charge_e": 1.44, "largest_move_of_a_sheet_atom_A": 1.77, "cell_moment_muB": {"r²SCAN+rVV10": 0.0, "HSE06+rVV10": 0.0, "rev-vdW-DF2": 0.0, "RPBE": 0.0}, "work_function_of_the_upper_face_eV": 4.0}, "top_of_the_path": {"height_A": -0.0, "nearest_neighbours_A": {"H": [2.12, 2.12, 2.21, 2.22], "C": [2.2, 2.21, 2.64, 2.69]}, "guest_hirshfeld_moment_muB": 0.14, "guest_bader_charge_e": 1.44, "largest_move_of_a_sheet_atom_A": 0.59, "cell_moment_muB": {"r²SCAN+rVV10": 0.0, "HSE06+rVV10": 0.0, "rev-vdW-DF2": 0.0, "RPBE": 0.0}, "work_function_of_the_upper_face_eV": 4.0, "energy_of_bending_the_sheet_alone_eV": 1.51}, "path": {"about": "From above to below, in r²SCAN+rVV10, without the finer mesh. Energies count from the landing from above, and the images' include the smearing's entropy.", "steps": [{"minimum_eV": 0.0, "height_A": 0.41, "nearest_neighbours_A": {"H": [2.23], "C": [2.32, 2.37, 2.41, 2.6]}}, {"hop": "climbed", "top_eV": 0.19, "images_height_A": [0.41, 0.08, -0.0, -0.11, -0.41], "images_eV": [0.0, -0.11, 0.19, -0.09, 0.05], "images_cell_moment_muB": [2.0, 0.0, 0.0, 0.0, 2.0], "its_dips_relaxed": [{"minimum_eV": -0.11, "height_A": 0.07, "nearest_neighbours_A": {"H": [2.12, 2.17], "C": [2.24, 2.34, 2.44, 2.65]}}, {"minimum_eV": -0.13, "height_A": -0.07, "nearest_neighbours_A": {"H": [2.12, 2.17], "C": [2.24, 2.33, 2.45, 2.66]}}]}, {"minimum_eV": 0.0, "height_A": -0.41, "nearest_neighbours_A": {"H": [2.23], "C": [2.32, 2.37, 2.41, 2.6]}}], "crosses_this_far_from_the_axis_A": 0.5}, "structures": {"about": "Cartesian positions in Å, from r²SCAN+rVV10, of the guest and of 24 of the sheet's atoms about its way.", "cell": [[14.728, 0.0, 0.0], [-7.364, 12.755, 0.0], [0.0, 0.0, 14.0]], "empty": ["C -1.37 2.21 0.92", "C -1.26 3.55 0.54", "C 1.23 -2.29 -0.92", "C 2.45 -2.87 -0.54", "C 2.52 0.05 -0.02", "C 3.68 -0.70 -0.20", "C 1.30 2.16 0.02", "C 2.51 1.45 0.00", "C 1.24 3.54 0.20", "C -3.67 -0.69 0.25", "C -3.65 -2.11 0.00", "C -2.43 -2.83 -0.25", "C -2.55 0.05 0.67", "C -3.72 2.15 0.33", "C -2.54 1.46 0.68", "C 0.00 -4.30 -0.33", "C -1.23 -2.23 -0.67", "C -0.01 -2.93 -0.68", "H -1.23 -1.19 -0.97", "H -1.65 -0.47 0.97", "H -0.54 1.70 1.38", "H 0.41 1.59 -0.18", "H 1.58 -0.44 0.17", "H 1.20 -1.31 -1.38"], "landing_from_above": ["Zr 0.55 -0.07 0.11", "C -1.32 2.17 0.75", "C -1.24 3.52 0.38", "C 1.18 -2.20 -0.72", "C 2.46 -2.85 -0.53", "C 2.59 0.10 -0.99", "C 3.74 -0.70 -0.61", "C 1.30 2.15 -0.45", "C 2.53 1.48 -0.56", "C 1.23 3.53 -0.03", "C -3.70 -0.69 0.49", "C -3.68 -2.12 0.30", "C -2.46 -2.83 0.09", "C -2.58 0.06 0.85", "C -3.73 2.14 0.41", "C -2.54 1.45 0.72", "C 0.00 -4.28 -0.04", "C -1.24 -2.21 -0.30", "C -0.03 -2.89 -0.35", "H -1.32 -1.21 -0.76", "H -1.70 -0.46 1.23", "H -0.45 1.71 1.23", "H 0.44 1.81 -1.07", "H 2.15 -0.11 -1.97", "H 1.05 -1.62 -1.64"], "deepest_minimum": ["Zr 0.23 -0.29 -0.07", "C -1.43 2.19 0.86", "C -1.27 3.55 0.58", "C 1.24 -2.17 -0.74", "C 2.47 -2.84 -0.39", "C 2.51 0.01 0.35", "C 3.69 -0.71 -0.04", "C 1.39 2.13 0.75", "C 2.54 1.43 0.37", "C 1.25 3.54 0.52", "C -3.68 -0.69 0.07", "C -3.67 -2.11 -0.11", "C -2.45 -2.82 -0.31", "C -2.57 0.05 0.51", "C -3.73 2.15 0.10", "C -2.57 1.46 0.51", "C 0.00 -4.26 -0.32", "C -1.22 -2.16 -0.68", "C 0.00 -2.88 -0.63", "H -1.32 -1.33 -1.41", "H -1.80 -0.48 1.09", "H -0.73 1.64 1.48", "H 0.83 1.65 1.54", "H 1.91 -0.46 1.21", "H 1.30 -1.42 -1.59"], "top_of_the_path": ["Zr -0.43 -0.22 0.01", "C -1.33 2.14 0.77", "C -1.23 3.54 0.42", "C 1.19 -2.23 -0.78", "C 2.45 -2.83 -0.43", "C 2.55 0.07 0.00", "C 3.70 -0.69 -0.20", "C 1.33 2.18 -0.06", "C 2.53 1.46 -0.03", "C 1.26 3.55 0.16", "C -3.70 -0.72 0.22", "C -3.68 -2.13 0.01", "C -2.47 -2.84 -0.19", "C -2.53 -0.01 0.63", "C -3.70 2.13 0.22", "C -2.52 1.43 0.59", "C 0.00 -4.27 -0.20", "C -1.27 -2.18 -0.59", "C -0.02 -2.90 -0.57", "H -1.38 -1.43 -1.45", "H -1.93 -0.48 1.48", "H -0.53 1.73 1.41", "H 0.45 1.75 -0.53", "H 1.73 -0.49 0.42", "H 1.22 -1.34 -1.41"]}, "run_times": ["relaxation with r²SCAN+rVV10 in our DFT code (2 atoms): 4 s on 8 vCPUs (AMD EPYC).", "starting structures, relaxed by the learned potential PET-MAD-S 1.6 (74 atoms): 132 s on 4 vCPUs (AMD EPYC).", "r²SCAN+rVV10 relaxations in our DFT code, with searches for lower electronic states, 19 runs (74 to 75 atoms): 237 to 1,060 s each on 16 vCPUs (AMD EPYC, Intel Xeon).", "a search for resting places and paths, by the learned potential PET-MAD-S 1.6 (75 atoms): 293 s on 8 vCPUs (AMD EPYC).", "r²SCAN+rVV10 climbing elastic band in our DFT code, with a search for lower electronic states at its top, 4 runs (75 atoms): 1,465 to 4,011 s each on 16 vCPUs (AMD EPYC, Intel Xeon).", "single points in our DFT code, with searches for lower electronic states, by r²SCAN+rVV10, rev-vdW-DF2, RPBE, 6 runs (1 to 75 atoms): 148 to 1,316 s each on 16 vCPUs (AMD EPYC, AMD EPYC 9755, Intel Xeon).", "HSE06+rVV10 single point in our DFT code, started from r²SCAN+rVV10's, with searches for lower electronic states, 3 runs (75 atoms): 33 to 39 s each on one H100.", "single points in our DFT code, with searches for lower electronic states, by r²SCAN+rVV10 (74 atoms): 248 s on 16 vCPUs (Intel Xeon).", "HSE06+rVV10 single point in our DFT code, started from r²SCAN+rVV10's, with searches for lower electronic states, 2 runs (1 to 74 atoms): 25 to 47 s each on one H200.", "r²SCAN+rVV10 single points of the free atom in our DFT code, from 2 starts of its spin, with searches for lower electronic states (1 atoms): 140 s on 8 vCPUs (AMD EPYC).", "rev-vdW-DF2 single points of the free atom in our DFT code, from 2 starts of its spin, with searches for lower electronic states (1 atoms): 121 s on 8 vCPUs (AMD EPYC).", "RPBE single points of the free atom in our DFT code, from 2 starts of its spin, with searches for lower electronic states (1 atoms): 100 s on 8 vCPUs (AMD EPYC).", "HSE06+rVV10 single points of the free atom in our DFT code, from 2 starts of its spin, with searches for lower electronic states (1 atoms): 246 s on 8 vCPUs (AMD EPYC).", "r²SCAN+rVV10 relaxation of the solid metal in our DFT code (2 atoms): 12 s on 8 vCPUs (AMD EPYC)."]}